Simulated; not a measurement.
{"fragment": "MoOI", "formula": "MoOI", "face": "tetragonal MoSi₂(112)", "about": "Part of a network of reactions for the thermal atomic layer deposition of MoSi2 on itself. The slab was cut from the crystal at rev-vdW-DF2's lattice (a = 3.215, c = 7.867 Å), and is 8.3 Å thick, with its lowest 57% of atoms held and Si outermost. In rev-vdW-DF2 it had the lowest surface energy of 19 endings of 9 low-index faces that aren't polar, each in its smallest cell, at chemical potentials midway between those of the film's equilibria with its two neighbouring solids. In rev-vdW-DF2's tests of this slab with Cl, CO and an adatom, a finer k-mesh than the energies' moved an energy of adsorption by up to 0.02 eV (1.8%), a wider cell (where the site was the same) by 0.03 eV (2.3%), and more held layers by 0.09 eV (7.4%), where the percentages are of those energies' mean size. Its outer atoms shift off their symmetric places, in patterns that lie within 0.02 eV a cell of one another. The film is taken to be this form of the crystal, though it may grow in another, or be amorphous.", "method": "Plane-wave PAW DFT. rev-vdW-DF2 made the structures and vibrations, from starts that learned potentials proposed, and r²SCAN+rVV10, optB88-vdW and RPBE are single points on those structures. optB88-vdW is close kin to rev-vdW-DF2, so their agreement shows little, and RPBE has no dispersion, so it binds large fragments too weakly. A star marks what is adsorbed. Each fragment is alone in its cell on a clean face, where a film that grows is crowded and rough. Energies are electronic, with no zero-point energy unless they say so. The slab is Mo24Si60, with its lowest 48 atoms held, in a cell of 1.24 nm² by 25 Å, with a dipole correction. Its k-mesh is 2×2 shifted for structures and 3×3 for energies, which are extrapolated from a Gaussian smearing of 0.2 eV. Each energy had a search for lower electronic states. rev-vdW-DF2's also tested for a magnet, and the other methods have spin only where it found one. Free molecules and solids were relaxed in rev-vdW-DF2 too, in cells and meshes of their own, and each method has one cutoff for them and the slab. Atoms count as bonded within 1.22 times the sum of their covalent radii plus 0.1 Å, and hollows of different stacking aren't told apart. Wavenumbers are with the slab held still, so by the reduced mass the stretch of a bond to one of its atoms is too low, by up to about half where that atom is much the lighter.", "search": "The learned potential PET-MAD relaxed 112 starts, which were made by docking it at random sites. It then tried 64 changes to the lowest. Another learned potential relaxed 144 more starts. DFT relaxed 5 of the proposed structures.", "known_errors": ["Against 9 binding energies of H, O and small molecules on Ru, Rh and Ir, derived from measurements, the mean absolute error was 0.33 eV (29% of the mean size) in rev-vdW-DF2, 0.49 (43%) in r²SCAN+rVV10, 0.33 (29%) in optB88-vdW and 0.29 (25%) in RPBE. In rev-vdW-DF2, all of them were too strong. RPBE's error is mostly that of NH₃ and two alkanes, which it binds too weakly or not at all. In rev-vdW-DF2, 7 differences between them of over 0.2 eV (0.61 on average) were 25% off, and 100% had the right sign. So rev-vdW-DF2 missed our pass mark (0.2 eV and 25%, with differences under 50% off and 85% right in sign). Trends between faces are barely tested. No measured case had a halogen, a precursor or a large ligand, or was on Mo or a compound.", "In all 26 whole reactions that were checked against tabulated enthalpies (of metal halides, carbonyls and RuO₄), all four methods put the way from the gaseous precursor to the film too far uphill, by a mean 1.6 to 1.9 eV a molecule (47% to 57% of the mean size). Their spread doesn't show this error, and how it's shared among the steps is unknown.", "A random 75 early fragments were searched again, about three times as hard and from another seed. In rev-vdW-DF2 that found a state over 0.1 eV lower (3% of a mean formation energy) in 6 of them, by at most 0.8 eV. The larger ones among them had had about 50 to 65 starts on PET-MAD, where later ones have 112."], "first_starts_that_became_something_else_on_PET-MAD": {"MoO* + I*": 16, "MoI* + O*": 1}, "adsorption_energy_eV": {"reaction": "MoOI(g) → MoOI*", "unpaired_electrons_in_the_gas": 3, "rev-vdW-DF2": -5.92, "r²SCAN+rVV10": -5.97, "optB88-vdW": -5.8, "RPBE": -4.68, "range": "1.29 eV, 23% of their mean size (0.17 eV without RPBE)", "signs": "agree"}, "formation_energy_eV": {"reaction": "Mo(solid) + HI(g) + H2O(g) → MoOI* + 1.5 H2(g)", "rev-vdW-DF2": -2.48, "r²SCAN+rVV10": -2.73, "optB88-vdW": -2.64, "RPBE": -1.97, "range": "0.76 eV, 31% of their mean size (0.25 eV without RPBE)", "signs": "agree"}, "desorption": {"about": "Whole, by detailed balance with an ideal gas, assuming that every collision sticks with no barrier, on 15 sites a nm². It may react sooner. The adsorbate's atoms vibrate harmonically on a rigid slab, with imaginary modes and those under 50 cm⁻¹ raised to that, which understates the entropy of what is loosely bound.", "°C": [200, 300, 400], "rev-vdW-DF2_zero_point_change_on_adsorbing_eV": 0.05, "free_energy_of_adsorption_at_10_Pa_eV": {"rev-vdW-DF2": [-4.4, -4.09, -3.79], "r²SCAN+rVV10": [-4.44, -4.14, -3.84], "optB88-vdW": [-4.28, -3.97, -3.67], "RPBE": [-3.16, -2.85, -2.55]}, "log10_rate_constant_per_s": {"rev-vdW-DF2": [-43.1, -32.3, -24.7], "r²SCAN+rVV10": [-43.6, -32.7, -25.1], "optB88-vdW": [-41.8, -31.3, -23.8], "RPBE": [-29.9, -21.4, -15.5], "range": [13.7, 11.3, 9.6], "range_without_RPBE": [1.8, 1.4, 1.3]}}, "in_rev-vdW-DF2": {"bonded": "Mo to 2 Mo and 5 Si; O to 1 Si", "bonds_to_the_slab_Å": {"Mo1–Si(s)": [2.51, 2.55, 2.58, 2.66, 2.84], "Mo1–Mo(s)": [3.18, 3.33], "O3–Si(s)": [1.67]}, "own_bonds_Å": {"Mo1–I2": 2.67, "Mo1–O3": 1.96}, "bader_charge_e": -0.92, "bader_charges_e": {"Mo1": 0.76, "I2": -0.36, "O3": -1.33}, "work_function_eV": {"clean": 4.58, "with_it": 4.92}, "d_band_centre_of_the_bonded_atoms_when_clean_eV": -0.28, "largest_move_of_a_slab_atom_Å": 0.15, "wavenumbers_cm-1": "29 31 91 165 173 222 230 505 601", "poses_and_their_eV_above_it_on_the_structures_mesh": [["Mo to 2 Mo and 5 Si; O to 1 Si", 0.0], ["Mo to 2 Mo and 5 Si; I to 1 Si; O to 1 Si", 0.15]], "structure_Å": "Mo1 0.00 0.00 0.84; I2 -0.03 1.75 2.87; O3 0.62 -1.74 1.49; Si(s) -0.06 0.06 -1.74; Mo(s) -0.84 2.50 -1.18; Mo(s) 2.37 -0.71 -1.17; Si(s) -1.67 -1.60 -0.48; Si(s) 1.52 1.61 -0.33; Si(s) -2.28 0.81 0.04; Si(s) 1.03 -2.53 0.08"}, "run_times": ["a search for a fragment's poses with the learned potential PET-MAD (87 atoms): 406 s on 16 vCPUs (AMD EPYC).", "relaxations with a learned potential, and not DFT (87 atoms): 15 s on one shared H100.", "rev-vdW-DF2 relaxation of a slab, 6 runs (84 to 87 atoms): 23 to 1,032 s each on 16 vCPUs (AMD EPYC, Intel Xeon).", "rev-vdW-DF2 single point on a slab, with a search for lower electronic states, 3 runs (84 to 87 atoms): 16 to 445 s each on 16 vCPUs (AMD EPYC, Intel Xeon).", "r²SCAN+rVV10 single point on a slab, with a search for lower electronic states, 2 runs (84 to 87 atoms): 92 to 97 s each on 16 vCPUs (AMD EPYC).", "optB88-vdW single point on a slab, with a search for lower electronic states, 2 runs (84 to 87 atoms): 29 to 31 s each on 16 vCPUs (AMD EPYC).", "RPBE single point on a slab, with a search for lower electronic states, 2 runs (84 to 87 atoms): 41 to 61 s each on 16 vCPUs (AMD EPYC, Intel Xeon).", "rev-vdW-DF2 force constants of an adsorbate by finite differences in the DFT code (87 atoms): 236 s on 16 vCPUs (Intel Xeon)."]}